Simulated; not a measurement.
{"formula": "C10H8CdCl4N2", "space_group": "P2_1/c", "property": "electric field gradients and quadrupole couplings", "method": {"name": "r²SCAN+rVV10", "program": "dft", "known_error": "In our tests on 74 crystals, 83 quadrupole couplings of various elements lay typically 10% from the measured ones, and within 25% four times in five, though small ones can be far off."}, "notes": ["The gradients are for atoms at rest. Vzz is the tensor's principal value of largest size. A coupling is the size of eQVzz/h, for the isotope's tabulated quadrupole moment Q (Stone, IAEA, INDC(NDS)-0833, 2021). A site's number counts its element's sites in the structure's order.", "Our tests had no ²H, and no ¹⁴N in a molecule. Where water or a CH₃, NH₃ or NH₄ group turns, a measured coupling is an average, and can be far smaller.", "The remaining notes are on the crystal's structure and ground state.", "The gap in r²SCAN+rVV10 is typically 20 to 30% too narrow, by our tests."], "caution": "Some of these results are doubtful; see the notes after them.", "values": {"sites": {"N": {"Vzz_1e21_V_per_m2": -7.28, "asymmetry": 0.23, "isotope": "14N", "quadrupole_coupling_size_MHz": 3.6, "highest_NQR_line_MHz": 2.9}, "H1": {"Vzz_1e21_V_per_m2": 2.81, "asymmetry": 0.04, "isotope": "2H", "quadrupole_coupling_size_MHz": 0.194, "highest_NQR_line_MHz": 0.148}, "H2": {"Vzz_1e21_V_per_m2": 2.85, "asymmetry": 0.04, "isotope": "2H", "quadrupole_coupling_size_MHz": 0.197, "highest_NQR_line_MHz": 0.15}, "H3": {"Vzz_1e21_V_per_m2": 2.76, "asymmetry": 0.08, "isotope": "2H", "quadrupole_coupling_size_MHz": 0.191, "highest_NQR_line_MHz": 0.147}, "H4": {"Vzz_1e21_V_per_m2": 2.76, "asymmetry": 0.07, "isotope": "2H", "quadrupole_coupling_size_MHz": 0.191, "highest_NQR_line_MHz": 0.147}, "Cd": {"Vzz_1e21_V_per_m2": -5.6, "asymmetry": 0.08}, "C1": {"Vzz_1e21_V_per_m2": 3.6, "asymmetry": 0.2}, "C2": {"Vzz_1e21_V_per_m2": 3.13, "asymmetry": 0.09}, "C3": {"Vzz_1e21_V_per_m2": 3.11, "asymmetry": 0.87}, "C4": {"Vzz_1e21_V_per_m2": 2.59, "asymmetry": 0.84}, "C5": {"Vzz_1e21_V_per_m2": -3.4, "asymmetry": 0.57}, "Cl1": {"Vzz_1e21_V_per_m2": 35.7, "asymmetry": 0.1, "Vzz_axis": "towards a neighbouring C", "isotope": "35Cl", "quadrupole_coupling_size_MHz": 70.6, "highest_NQR_line_MHz": 35.3}, "Cl2": {"Vzz_1e21_V_per_m2": -6.34, "asymmetry": 0.13, "Vzz_axis": "at 19° to the line to its nearest atom, an H", "isotope": "35Cl", "quadrupole_coupling_size_MHz": 12.5, "highest_NQR_line_MHz": 6.28}}}, "structure": {"cell": {"a": 3.754, "b": 14.243, "c": 11.609, "beta": 90.28}, "sites": [["N", "4e", 0.0155, 0.1616, 0.9519], ["H", "4e", 0.0212, 0.075, 0.3717], ["H", "4e", 0.2316, 0.6936, 0.2624], ["H", "4e", 0.2244, 0.6365, 0.7049], ["H", "4e", 0.2575, 0.1985, 0.1055], ["Cd", "2a", 0, 0, 0], ["C", "4e", 0.0193, 0.1488, 0.3941], ["C", "4e", 0.1188, 0.7155, 0.1808], ["C", "4e", 0.1163, 0.6906, 0.6493], ["C", "4e", 0.1494, 0.2249, 0.0251], ["C", "4e", 0.1537, 0.18, 0.4988], ["Cl", "4e", 0.3242, 0.1021, 0.5991], ["Cl", "4e", 0.4999, 0.5297, 0.3441]], "relaxed_in": "r²SCAN+rVV10", "starting_structure": "a measured one from the Crystallography Open Database"}, "ground_state": {"method": "r²SCAN+rVV10", "program": "dft", "energy_above_hull_meV_per_atom": 296, "magnetic_order": "none"}, "notes_on_the_results": {"notes": ["By Löwdin's projections, Cl1's p orbital along the axis of Vzz holds 1.26 electrons, and the two across it 1.93 each on average; Cl2's p orbital along the axis of Vzz holds 1.95 electrons, and the two across it 1.88 each on average. These counts move charge from anions to cations, so they compare only between sites with like neighbours, and to about 0.03 electron. In our tests such counts followed large changes of a gradient, but not always those of about 10%.", "Where the asymmetry is near 1, Vzz's sign and axis say little."]}, "run_times": {"this_property": ["r²SCAN+rVV10 single point with electric field gradients (50 atoms, 64 k-points): 19 s on 16 vCPUs (AMD EPYC).", "r²SCAN+rVV10 single point (50 atoms, 64 k-points): 44 s on 16 vCPUs (AMD EPYC).", "Together these used 17 vCPU-minutes."]}}